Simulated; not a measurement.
{"formula": "Ba2Mn2Sb2O", "space_group": "P6_3/mmc", "property": "dielectric response", "method": {"name": "r²SCAN+rVV10 finite displacements for the vibrations and the Born charges, by forces and Berry phases, and PBEsol+U (U = 3.9 eV on Mn) perturbation theory for the electronic permittivity, at 0 K, in its magnetic order and averaged over that order's domains", "program": "dft", "known_error": "In our tests on magnetic insulators, nearly all with a U, PBEsol's electronic permittivity on its own structures was typically 17% above the measured one (17 crystals, whose mean errors ran from 5 to 40%), and in CrN, where it stood in as it does here, both permittivities were about 35% above those of one measured film."}, "notes": ["The indices and the reflectance, at normal incidence, hold well below the gap and above the vibrations, and the polarisability is by Clausius and Mossotti's relation. A single permittivity is a mean over directions, and the single index and the reflectance follow from the mean electronic permittivity. The principal indices are listed lowest first, and the birefringence is their spread.", "Tensors have x along a and y in the plane of a and b, and a Born tensor is that of the atom at its site's listed position, with a row for each direction of the field. An element's sites are numbered in the structure's order.", "The listed frequencies are harmonic, at Γ and transverse, with each degenerate set given once. Stability away from Γ wasn't calculated.", "The values leave out spin–orbit coupling.", "The remaining notes are on the crystal's structure and ground state.", "A non-collinear magnetic order, of which none was calculated, may be lower.", "Without a U, the gap in r²SCAN+rVV10 of a compound with moments on an open d shell can be several times too narrow.", "r²SCAN+rVV10 can choose the wrong magnetic order, or give one to a crystal that really has none."], "caution": "Some of these results are doubtful; see the notes after them.", "values": {"static_permittivity": 16.3, "electronic_permittivity": 10.1, "ionic_permittivity": 6.2, "refractive_index": 3.18, "principal_refractive_indices": [2.878, 3.321, 3.321], "birefringence": 0.442, "reflectance_below_the_gap": 0.272, "electronic_polarisability_Å3_per_formula_unit": 34.1, "static_permittivity_tensor": [[17.5, 0, 0], [0, 17.5, 0], [0, 0, 13.9]], "electronic_permittivity_tensor": [[11.0, 0, 0], [0, 11.0, 0], [0, 0, 8.29]], "born_charges_e": [{"site": "Ba1", "mean": 2.56, "tensor": [[2.34, 0, 0], [0, 2.34, 0], [0, 0, 3.0]]}, {"site": "Ba2", "mean": 2.73, "tensor": [[2.88, 0, 0], [0, 2.88, 0], [0, 0, 2.43]]}, {"site": "Mn", "mean": 1.78, "tensor": [[1.86, 0, 0], [0, 1.86, 0], [0, 0, 1.63]]}, {"site": "Sb", "mean": -2.86, "tensor": [[-3.28, 0, 0], [0, -3.28, 0], [0, 0, -2.04]]}, {"site": "O", "mean": -3.12, "tensor": [[-2.37, 0, 0], [0, -2.37, 0], [0, 0, -4.6]]}], "infrared_active_frequencies_cm-1": [72, 104, 105, 111, 148, 183, 268, 559], "permittivity_that_each_adds": [0.1, 2.23, 0.24, 1.23, 0.01, 1.01, 1.0, 0.39], "other_optical_frequencies_cm-1": [38, 46, 54, 65, 76, 90, 99, 102, 118, 132, 149, 182, 182, 184, 231, 231, 268, 598], "highest_polar_longitudinal_frequency_cm-1": 597}, "structure": {"cell": {"a": 4.703, "c": 19.81}, "sites": [["Ba", "2a", 0, 0, 0], ["Ba", "2b", 0, 0, 0.25], ["Mn", "4f", "1/3", "2/3", 0.1506], ["Sb", "4f", "1/3", "2/3", 0.6147], ["O", "2c", "1/3", "2/3", 0.25]], "relaxed_in": "r²SCAN+rVV10", "starting_structure": "a measured one from the Crystallography Open Database"}, "ground_state": {"method": "r²SCAN+rVV10", "program": "dft", "energy_above_hull_meV_per_atom": 0, "magnetic_order": "antiferromagnetic"}, "notes_on_the_results": {"notes": ["Perturbation theory here doesn't take r²SCAN with spin, so the electronic permittivity is PBEsol+U's, on the same structure. HSE06 gave no electronic permittivity. The response to a field didn't converge with the k-points of our usual mesh, and no finer one was run. So PBEsol stood in for HSE06, with a U of 3.9 eV on Mn. In our tests PBEsol+U's value was 8 to 34% above HSE06's in seven magnets, and 81% in one with a narrow gap, so it doesn't compare well with another crystal's in HSE06.", "Of the 6.20 that the ions add to the mean permittivity, 2.23 comes from the vibration at 104 cm⁻¹ (kinetic energy 56% Ba and 39% Sb), 1.23 from that at 111 cm⁻¹ (70% Ba and 27% Sb) and 1.01 from that at 183 cm⁻¹ (73% Mn and 22% Sb). The polar vibrations' mean frequency, weighted by what each adds and taken over inverse squares, is 128 cm⁻¹.", "The lowest optical vibration's kinetic energy is 38% Ba, 36% Sb and 22% Mn, and the highest one's 90% O.", "With so narrow a gap the electronic permittivity can be far off.", "Whether it has a gap depends on its magnetic state, since it is a metal in at least one other that was tried.", "The structure's symmetry forbids piezoelectricity.", "For comparison, the crystal was relaxed again and calculated wholly in PBEsol, with a U of 3.9 eV on Mn, without dispersion forces. Its volume there is 0.2% larger. That gives a mean electronic permittivity of 10.08 and a static one of 17.2, with the lowest vibration at 38 cm⁻¹. That relaxation, and any run in PBEsol with phonons or Berry phases, count in this record's times, but not in its values.", "The remaining notes are on the crystal's structure and ground state.", "In its magnetic order, a distortion strains the crystal by up to 0.4% and shifts atoms by up to 0.02 Å, which is averaged out in the structure that is given."]}, "run_times": {"this_property": ["r²SCAN+rVV10 finite-difference Γ-point phonons with their ground state (28 atoms, 30 k-points, spin-polarised): 58 min on 16 vCPUs (AMD EPYC).", "r²SCAN+rVV10 single point with Berry-phase polarisation, 17 runs (28 atoms, 80 k-points, spin-polarised): 5.4 to 20 min each on 16 vCPUs (AMD EPYC), summing to 3.2 h.", "HSE06 single point (28 atoms, 12 k-points, spin-polarised): 71 s on 16 vCPUs (AMD EPYC).", "HSE06 DFPT permittivity and Born charges with their ground state (28 atoms, 12 k-points, spin-polarised): 2.0 h on 32 vCPUs (AMD EPYC).", "PBEsol+U single point (28 atoms, 18 k-points, spin-polarised): 30 s on 4 vCPUs (AMD EPYC).", "PBEsol+U single point, 2 runs (28 atoms, 48 k-points, spin-polarised): 24 to 28 s each on 16 vCPUs (AMD EPYC).", "PBEsol+U single point with band energies, 6 runs (28 atoms, 48 k-points, spin-polarised): from 31 s (bands at 15 k-points) to 73 s (bands at 56 k-points) on 16 vCPUs (AMD EPYC), summing to 4.4 min.", "PBEsol+U DFPT permittivity and Born charges with their ground state, 2 runs (28 atoms, spin-polarised): 26 min (30 k-points, 144-point k-mesh for the field's response in a reduced basis) and 3.0 h (120 k-points) on 32 vCPUs (Intel Xeon).", "PBEsol+U relaxation (28 atoms, 18 k-points, spin-polarised, 6 steps): 27 s on 16 vCPUs (AMD EPYC).", "PBEsol+U DFPT Γ-point phonons, permittivity and Born charges with their ground state (28 atoms, 30 k-points, spin-polarised): 79 min on 32 vCPUs (AMD EPYC).", "Together these used 283 vCPU-hours."]}}